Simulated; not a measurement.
{"formula": "LiTlS", "space_group": "P4/nmm", "property": "point defect", "of": {"defect": "Tl vacancy"}, "method": {"name": "r²SCAN+rVV10 supercell at one k-point, searched from several starting structures in PBEsol, corrected for its size, and set against HSE06's band edges", "program": "VASP 6.6.1, with our DFT code for the band edges and the permittivity, and pydefect 0.10.1 for the correction"}, "notes": ["Charges from +1 to −1 were calculated, in a supercell of 48 atoms whose images lie 11.1 Å apart. There, at one mean-value k-point, away from Γ, VASP relaxed five defect structures with PBEsol, and then, with r²SCAN+rVV10, the best at each charge that the defect held. A relaxation stops, often at its first step in the second functional, once it is predicted to gain under 4 meV more in the first or 8 meV in the second, and that gain is counted. One that runs out of steps may have up to 50 meV left. The size correction (after Kumagai and Oba) uses a static permittivity of 12 to 83 by axis.", "The remaining notes are on the crystal's structure and ground state.", "The gap in r²SCAN+rVV10 is typically 20 to 30% too narrow, by our tests.", "With spin–orbit coupling a gap in r²SCAN+rVV10 is usually too narrow, so it needn't be nearer the real one than the gap without."], "caution": "Some of these results are doubtful; see the notes after them.", "values": {"host_band_gap_eV": 1.51, "stable_charges": [0, -1], "transition_levels": [{"charges": "0/-1", "above_valence_band_eV": 0.01, "below_conduction_band_eV": 1.5, "kind": "shallow acceptor"}], "formation_energy_with_fermi_level_at_valence_band_top_eV": {"0": 1.27, "-1": 1.28}, "formation_energy_with_fermi_level_in_mid_gap_eV": 0.53, "growth_for_these_energies": {"favours_the_defect": "most", "chemical_potentials_from_elements_at_0_K_eV": {"Tl": -0.57}, "in_equilibrium_with": ["the phases into which the crystal would decompose, in its place", "solid Li₂S from the Materials Project", "solid Tl₂S from the Materials Project", "solid LiTlS₂ (structure by analogy)"]}, "opposite_growth": {"chemical_potentials_from_elements_at_0_K_eV": {"Tl": 0.0}, "in_equilibrium_with": ["the phases into which the crystal would decompose, in its place", "elemental Tl"], "adds_to_formation_energy_eV": 0.57}}, "structure": {"origin_choice": 2, "cell": {"a": 3.919, "c": 8.35}, "sites": [["Li", "2a", 0.75, 0.25, 0], ["Tl", "2c", 0.25, 0.25, 0.3427], ["S", "2c", 0.25, 0.25, 0.8288]], "relaxed_in": "r²SCAN+rVV10", "starting_structure": "a calculated one, made by putting other elements into a structure from the Materials Project or the Crystallography Open Database and relaxing it with the learned potential PET-OMat"}, "ground_state": {"method": "r²SCAN+rVV10", "program": "our DFT code", "energy_above_hull_meV_per_atom": 34, "magnetic_order": "none"}, "notes_on_the_results": {"notes": ["Aligned by the mean electrostatic potential, HSE06's valence-band top lies 0.24 eV below r²SCAN+rVV10's, and its conduction-band bottom 0.06 eV above r²SCAN+rVV10's, whose gap is 1.21 eV with the supercell's settings. These values leave out spin–orbit coupling, which narrows the ground state's gap by 0.15 eV. Unless it is said below, a deep level stays put while those edges move, so its depth changes by that edge's shift.", "The level (0/−1) is shallow: no deeper state of its hole was found by a search that began in PBEsol, and a hydrogen-like model with a calculated band mass of 0.81 free-electron masses binds it by under 0.01 eV.", "At a charge of −1, its 4 nearest S (at first 3.12 Å away) move about 0.05 Å outwards, and its 4 nearest Li (at first 3.47 Å away) move about 0.1 Å inwards.", "These energies put the crystal 34 meV per atom above its competing phases of other formulas, so it is taken as level with them, which narrows the chemical potentials' range or fixes them.", "With the Fermi level less than 0.23 eV below the conduction-band bottom its energy is below zero, so it would form until it had pushed the Fermi level back."], "on_the_method": {"known_error": "This sort of defect wasn't checked systematically, but donors' levels deeper than 0.1 eV were 0.4 eV from measured ones on average, and anion vacancies' 0.6 eV; formation energies were 0.5 eV off for Schottky and Frenkel pairs, nearly all in halides, and a like calculation of neutral oxygen vacancies was 0.8 eV off."}}, "run_times": {"this_property": ["Our DFT code, r²SCAN single point, 2 runs (6 atoms): 5 s (64 k-points) and 7 s (294 k-points) on 4 vCPUs (Intel Xeon).", "Our DFT code, r²SCAN single point with band energies, 4 runs (6 atoms): from 5 s (64 k-points, bands at 20 k-points) to 8 s (64 k-points, bands at 64 k-points) on 4 vCPUs (Intel Xeon), summing to 24 s.", "Our DFT code, HSE06 single point with band energies (6 atoms, 128 k-points, bands at 4 k-points): 35 s on 16 vCPUs (Intel Xeon).", "Our DFT code, r²SCAN DFPT Γ-point phonons, permittivity and Born charges with their ground state (6 atoms, 128 k-points, further k-points of its own for the field's response): 31 s on 16 vCPUs (Intel Xeon).", "Our DFT code, r²SCAN DFPT Γ-point phonons with their ground state (6 atoms, 432 k-points): 33 s on 16 vCPUs (Intel Xeon).", "pydefect, finite-size charge corrections, 7 runs: 2 to 4 s each on 4 vCPUs (AMD EPYC), summing to 20 s.", "Its runs, timed or not, include those on the perfect crystal, and any on an element, but not those behind its hull of competing phases."]}}